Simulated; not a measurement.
{"material": "amorphous Hf₃₆Al₃₃Si₃₁ oxide", "nominal_atomic_percent": {"Al": 11.64, "Hf": 12.7, "O": 64.73, "Si": 10.93}, "how_its_cells_were_made": "The learned potential PET-MAD-S 1.6 cooled 6 melts of about 102 atoms (starting temperature 4200 to 4500 K) at 92 to 98 K/ps, with its pressure corrected to DFT's, to 45% of their starting temperature, and then to 300 K in a few ps. VASP, in r²SCAN+rVV10 without spin, then relaxed each glass's atoms and volume at 0 K. Springs kept the hot anions from pairing. So fast a quench leaves more disorder than a real glass has, and the composition may really crystallise or unmix.", "cells": 6, "density": {"method": "The volume that VASP's r²SCAN+rVV10 gave after the learned potential's quench.", "known_error": "It was 4% from the measured density (root mean square) in 45 oxide glasses and dense films.", "g_per_cm3": 5.18}, "thermal_conductivity": {"method": "Calculated by the harmonic theory of Allen and Feldman, in r²SCAN+rVV10 without spin, by our plane-wave PAW DFT code. That relaxed each cell's atoms again at its volume, to 0.003 eV/Å, and found its force constants by perturbation theory, at 500 eV and Γ. They were interpolated to 4×4×4 wavevectors, with the long-ranged forces of the Born charges. A mode's diffusivity sums its couplings to the others by the heat flux, and we gave that sum's delta function a Gaussian's standard deviation of 1.3 to 1.4 meV, which is four spacings of the lower half of the modes. The modes have Bose–Einstein statistics, and the structure is frozen at every temperature. Anharmonicity, the long free paths of sound waves, any electrons' heat and a film's interfaces are left out.", "known_error": "It usually reads low, and it failed its check on films. For about 55 bulk oxide glasses at room temperature, it gave a median 0.8 of the measured value, and 0.65 to 1.1 for eight in ten. About a quarter of those were measured as diffusivities, which we multiplied by our own heat capacities. For 19 oxide and nitride films the median was 0.8 too, but that range was 0.5 to 1.6, and it predicted the changes between one laboratory's films no better than assuming none. In–Zn and In–Ga–Zn oxides read 0.45 to 0.75, and no oxide of Hf or Zr could be checked. Other temperatures are nearly unchecked, and the cold values can be much lower still, as Si₃N₄'s was at 100 K.", "numerical_tests": "In tests on three to fourteen oxide cells each, other k-points, a higher cutoff or HSE06 moved the value at 300 K by under 2%. Twice the atoms moved Al₂O₃'s by 2%, and SiO₂'s by −1 ± 8%. VASP's force constants, with our own sum, agreed within 3% in two cells.", "cautions": ["Some of these results are doubtful; see the notes after them."], "at_300_k_w_per_m_k": 0.743, "its_standard_error_over_the_cells": 0.01, "by_cell_at_300_k_w_per_m_k": {"1": 0.757, "2": 0.762, "3": 0.729, "4": 0.703, "5": 0.718, "6": 0.789}, "thermal_diffusivity_at_300_k_mm2_per_s": 0.337, "by_temperature_w_per_m_k": {"100 K": 0.344, "150 K": 0.49, "200 K": 0.599, "250 K": 0.681, "300 K": 0.743, "400 K": 0.825, "500 K": 0.874, "600 K": 0.905}, "notes_on_the_results": {"cautions": ["In cell 3, some interpolated modes away from Γ are imaginary, and are left out."]}}, "minimum_thermal_conductivity": {"method": "Cahill and Pohl's formula, for comparison, with the speeds of sound from Voigt's averages of VASP's r²SCAN+rVV10 elastic constants. For those a learned potential proposed how the ions follow a strain.", "known_error": "For about 75 oxides and nitrides, the value at 300 K was a median 1.0 times the measured one, and 0.7 to 1.6 for eight in ten. Such cells' Young's moduli average about a fifth under the measured ones, so the speeds are probably a tenth low.", "longitudinal_and_transverse_speeds_km_per_s": [5.29, 2.85], "at_300_k_w_per_m_k": 1.0, "at_high_temperature_w_per_m_k": 1.1}, "thermodynamics": {"method": "Our harmonic sums over the same r²SCAN+rVV10 modes of our DFT code, at constant volume.", "known_error": "They weren't checked against measurements. They leave out anharmonicity, expansion, the glass transition and the configurational entropy.", "heat_capacity_j_per_g_k": {"100 K": 0.158, "150 K": 0.246, "200 K": 0.319, "250 K": 0.378, "300 K": 0.425, "400 K": 0.49, "500 K": 0.532, "600 K": 0.558}, "vibrational_entropy_at_300_k_j_per_k_and_mole_of_atoms": 16.4, "zero_point_energy_mev_per_atom": 86.2}, "vibrations": {"method": "Our sums over the same harmonic r²SCAN+rVV10 modes and Allen–Feldman diffusivities of our DFT code, with the cells pooled. A participation ratio is 1 where all atoms share a mode's energy equally.", "known_error": "They weren't checked against measurements. In four cells of various glasses, VASP's wavenumbers agreed within about 5 cm⁻¹ (root mean square). So small a cell describes the lowest band poorly, and overstates a localised mode's participation ratio.", "columns": ["per cent of the modes", "their mean diffusivity in mm²/s", "per cent of the conductivity at 300 K", "their mean participation ratio at Γ", "per cent of the infrared intensity at Γ, by the Born charges of every cell"], "by_wavenumber_per_cm": {"0 to 100": [6.9, 0.584, 17.6, 0.18, 0.4], "100 to 200": [14.4, 0.391, 23.9, 0.32, 2.8], "200 to 300": [13.8, 0.343, 18.6, 0.41, 6.3], "300 to 400": [13.3, 0.309, 14.5, 0.4, 9.0], "400 to 500": [12.0, 0.282, 10.3, 0.37, 12.8], "500 to 600": [10.3, 0.246, 6.5, 0.32, 12.3], "600 to 700": [7.4, 0.241, 3.7, 0.25, 11.7], "700 to 800": [6.4, 0.214, 2.3, 0.2, 11.0], "800 to 900": [4.8, 0.158, 1.0, 0.13, 9.4], "900 to 1000": [5.2, 0.151, 0.8, 0.11, 11.0], "1000 to 1100": [3.9, 0.185, 0.5, 0.1, 8.7], "1100 to 1200": [1.7, 0.167, 0.2, 0.05, 4.5], "1200 to 1300": [0.1, 0.116, 0.0, 0.02, 0.2]}}, "dielectric_response": {"method": "Perturbation theory in r²SCAN+rVV10 by our DFT code, on a shifted 2×2×2 mesh, with the ions' part from the harmonic modes at Γ. One soft mode can dominate that part in a cell, so these are medians over every cell.", "known_error": "These weren't themselves checked against measurements. In 356 oxide cells both constants were a median 2% above those of a method in VASP, whose static constant erred by about 25% against measured oxides. That one was 1.6 to 1.8 times too high for five of nine films with much La or Zr, and only 0.4 to 0.6 of the four highest measured constants, those of Nb₂O₅, SrTa₂O₆, LaLuO₃ and a bismuth borate.", "electronic_dielectric_constant": 3.1, "static_dielectric_constant": 9.91, "mean_born_charges_e": {"Al": 2.89, "Hf": 4.61, "O": -2.0, "Si": 3.41}}, "run_times": ["r²SCAN+rVV10 relaxation, perturbation theory with a field and Allen–Feldman sums in our DFT code, 6 runs (102 atoms): 458 to 687 s each on 16 vCPUs (AMD EPYC)."]}